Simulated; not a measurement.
{"formula": "Sr3Ag4In4", "space_group": "Immm", "property": "plasma frequency and Fermi velocity", "method": {"name": "r²SCAN", "program": "The DFT code and BoltzTraP2 26.3.1", "known_error": "In our tests on 28 metals, its plasma frequencies missed the measured ones by 13% in the median and were mostly too high, most of all in the magnets Fe and FeSn, at 1.7 and 2.6 times the measured."}, "notes": ["BoltzTraP2 interpolated the bands from 2403 irreducible k-points. The sums over the Fermi surface are at 300 K, without spin–orbit coupling. The plasma frequency is Drude's, unscreened. All electrons are taken to have one mean free path λ, which isn't calculated. Correlations that make electrons heavier are left out."], "caution": "The crystal's structure or ground state is in some doubt; see the notes after the results.", "structure": {"cell": {"a": 4.327, "b": 4.708, "c": 29.553}, "sites": [["Sr", "2a", 0, 0, 0], ["Sr", "4j", 0.5, 0, 0.3517], ["Ag", "4i", 0, 0, 0.4527], ["Ag", "4j", 0.5, 0, 0.1899], ["In", "4i", 0, 0, 0.2525], ["In", "4j", 0.5, 0, 0.096]], "relaxed_in": "r²SCAN", "starting_structure": "a calculated one from the Alexandria database"}, "values": {"plasma_frequency_eV": 4.54, "rms_fermi_velocity_1e5_m_per_s": 6.01, "resistivity_times_mean_free_path_1e-16_ohm_m2": 15.7, "lowest_plasma_frequency_eV": 3.54, "highest_plasma_frequency_eV": 5.11, "resistivity_times_mean_free_path_along_best_axis_1e-16_ohm_m2": 12.9, "resistivity_times_mean_free_path_along_worst_axis_1e-16_ohm_m2": 26.1}, "ground_state": {"method": "r²SCAN", "program": "dft", "energy_above_hull_meV_per_atom": 63, "magnetic_order": "none"}, "notes_on_the_results": {"notes": ["The plasma frequency is 5.11 eV along a, 4.83 along b and 3.54 along c, with a root mean square of 4.54. On their own k-mesh, these sums have 0.60 states per eV and atom at the Fermi level.", "The resistivity times λ is 12.9 × 10⁻¹⁶ Ω m² along a, 13.2 along b and 26.1 along c, with a harmonic mean of 15.7.", "The remaining notes are on the crystal's structure and ground state.", "Another structure of this formula, one from Alexandria in space group Immm too but with its atoms arranged differently, lies 21 meV per atom below the crystal."]}, "run_times": {"this_property": ["r²SCAN single point with band energies, 11 runs (11 atoms, 144 k-points): from 8 s (bands at 57 k-points) to 83 s (bands at 801 k-points) on 16 vCPUs, summing to 7.6 min.", "BoltzTraP2, band interpolation and Boltzmann transport, 5 runs (11 atoms, 10 bands): from 7 s (57 irreducible k-points) to 36 s (2,403 irreducible k-points) on 4 vCPUs (Intel Xeon), summing to 74 s.", "Together these used 2.1 vCPU-hours."]}}